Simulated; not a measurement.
{"formula": "Ru", "space_group": "P6_3/mmc", "property": "sound speeds, the Debye temperature, and rough estimates of the thermal conductivity", "method": {"name": "Christoffel's equation for sound, starting from the crystal as relaxed in LDA", "program": "dft", "run_in": "LDA", "by_quantity": ["Debye temperature, longitudinal speed of sound, transverse speed of sound: LDA, from the elastic constants"], "in_general": "The elastic constants, from strained cells in the ground state's own method, give the speeds and the Debye temperature. Cahill's model gives the conductivity of a glass, and Slack's formula a rough one for the crystal, with no scattering calculated and the anharmonicity guessed from Poisson's ratio. In our test on 51 measured crystals, with r²SCAN's elastic constants, Slack's was typically off by a factor of 2.6, either way. The ground state's own program gives the stresses. Our own scripts fit the elastic constants to them, and apply the published formulas."}, "structure": {"cell": {"a": 2.675, "c": 4.223}, "sites": [["Ru", "2c", "1/3", "2/3", 0.25]], "relaxed_in": "LDA", "starting_structure": "a measured one from the Crystallography Open Database"}, "values": {"longitudinal_sound_speed_of_a_polycrystal_in_km/s": 7.22, "shear_sound_speed_of_a_polycrystal_in_km/s": 4.19, "Debye_mean_of_the_sound_speeds_in_km/s": 4.64, "highest_sound_speed_in_any_direction_in_km/s": 7.62, "lowest_sound_speed_in_any_direction_in_km/s": 4.09, "acoustic_impedance_of_a_polycrystal_in_MRayl": 92.6, "Debye_temperature_from_the_elastic_constants_in_K": 587, "least_lattice_thermal_conductivity_at_300_K_by_Cahill's_model_in_W/(m_K)": 1.25, "lattice_thermal_conductivity_at_300_K_by_Slack's_formula_in_W/(m_K)": null}, "notes_on_the_results": {"notes": ["Sound, from the elastic constants by the DFT code's LDA: in a polycrystal 7.22 km/s lengthwise and 4.19 in shear, from a bulk modulus of 369 GPa, a shear modulus of 225 GPa and a density of 12.83 g/cm³. Its acoustic impedance is 92.6 MRayl.", "The three waves' speeds in km/s are 7.18, 4.15 and 4.09 along a; 7.62, 4.09 and 4.09 along c. Over all directions they range from 4.09 to 7.62.", "Debye temperature: 587 K, from a mean speed of 4.64 km/s, which is over the single crystal's directions and weights the slowest waves most.", "Cahill's model gives 1.25 W/(m K) at 300 K for the conductivity that its lattice would have as a glass, which is roughly the least that it could have.", "In LDA it is a metal, whose electrons carry and scatter heat, so Slack's estimate is left out."]}, "run_times": {"this_calculation": ["LDA relaxation in a fixed cell for the elastic constants, 2 runs (2 atoms, 17,100 k-points, 1 step): 3 s each on 4 vCPUs (AMD EPYC).", "LDA relaxation in a fixed cell for the elastic constants, 2 runs (2 atoms, 17,100 k-points, 3 steps): 14 to 46 s each on 16 vCPUs (AMD EPYC).", "Together these used 16 vCPU-minutes."]}}